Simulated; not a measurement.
{"formula": "MnAuAsO", "space_group": "P4/nmm", "property": "orbital make-up of the electronic states", "method": {"name": "r²SCAN, with Löwdin's projections of the states", "program": "our DFT code", "known_error": "In our tests on 61 crystals, our DFT code and VASP agreed within 0.05 eV on a centre and 1 point on a share nine times in ten, but another choice of orbitals often changes a share by 10 to 60% of itself, and typically moves a centre by 0.1 eV, or by 0.3 for an early metal's d and 0.7 for a metal's p."}, "notes": ["Our DFT code projects the states on free atoms' orbitals, made orthogonal by Löwdin's method, and our own script averages over energy, so counts and shares are approximate.", "A shell's centre is the mean energy of the middle 80% of its filled states, over all its element's atoms, and its marks are the means around their 10% and 90% points. Its count includes its share of the bonds, so a formally empty shell has one too.", "What a shell has below the lowest energy that is counted, as in the 2s bands of N, O and F, is left out, so its count can be short.", "Energies are from the Fermi level, and states are counted down to −12 eV, or −17 for As 4s. A shell may have gaps between its marks, so its centre is a mean and needn't be a level. Weight in a distant band can pull a mark far out, and the centre too.", "Densities of states are of both spins, and are converged to about 5%, except beside narrow peaks and in dips. Those at the Fermi level are averaged over about 0.1 eV, so beside a steep edge they take in its tail.", "The rest of the states lies in shells that aren't named, such as most elements' outer s, or in no orbital, as between the atoms. Most metals' empty p shells aren't projected on, so their neighbours' counts and shares take in part of that weight.", "These states are calculated without spin–orbit coupling, which would split Au 5d.", "The remaining notes are on the crystal's structure and ground state.", "r²SCAN can give a metal moments that are too large, or that the real one lacks, and can choose the wrong order."], "values": {"filled_shells": {"Mn 3d": {"electrons_per_atom": 5.2, "centre_eV": -3.5, "lower_mark_eV": -6.1, "upper_mark_eV": -1.5}, "Au 5d": {"electrons_per_atom": 9.5, "centre_eV": -5.0, "lower_mark_eV": -6.6, "upper_mark_eV": -2.8}, "As 4s": {"electrons_per_atom": 1.8, "centre_eV": -11.22, "lower_mark_eV": -12.5, "upper_mark_eV": -4.4}, "As 4p": {"electrons_per_atom": 3.7, "centre_eV": -3.37, "lower_mark_eV": -6.5, "upper_mark_eV": -0.5}, "O 2p": {"electrons_per_atom": 5.2, "centre_eV": -5.05, "lower_mark_eV": -6.9, "upper_mark_eV": -2.3}}, "states_at_the_fermi_level_per_eV_per_atom": 0.4, "mean_states_per_eV_per_atom_in_ranges_from_the_fermi_level": {"−1.5 to 0 eV": 0.48, "−0.3 to 0 eV": 0.41, "0 to 0.3 eV": 0.42, "0 to 1.5 eV": 0.32}, "shares_at_the_fermi_level_percent": {"As 4p": 53, "Au 5d": 17, "Mn 3d": 15, "O 2p": 8, "As 4s": 1, "the rest": 7}, "states_at_the_fermi_level_per_eV_per_atom_of_its_element": {"Mn 3d": 0.24, "Au 5d": 0.27, "As 4s": 0.019, "As 4p": 0.85, "O 2p": 0.13}}, "structure": {"origin_choice": 2, "cell": {"a": 4.07, "c": 8.984}, "sites": [["Mn", "2c", 0.25, 0.25, 0.4682], ["Au", "2a", 0.75, 0.25, 0], ["As", "2c", 0.25, 0.25, 0.1774], ["O", "2b", 0.75, 0.25, 0.5]], "relaxed_in": "r²SCAN", "starting_structure": "a calculated one from the Open Quantum Materials Database"}, "ground_state": {"method": "r²SCAN", "program": "our DFT code", "energy_above_hull_meV_per_atom": 283, "magnetic_order": "antiferromagnetic"}, "notes_on_the_results": {"notes": ["Within 1.5 eV of the Fermi level the density of states, per eV and atom and averaged over about 0.1 eV, is highest (0.79) at −1.05 eV. It stays above half of that from −1.33 to −0.43 eV. Within 1.5 eV of the Fermi level it is lowest (0.091) at the upper end of that range."]}, "run_times": {"this_property": ["Our DFT code, r²SCAN single point with density of states (16 atoms, 243 k-points, 1,024-point k-mesh for the density of states, spin-polarised): 79 s on 16 vCPUs (AMD EPYC)."]}}